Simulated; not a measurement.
{"formula": "SrCoF4", "space_group": "I4_1/a", "property": "magnetic ordering temperature, exchange couplings and magnons", "method": {"name": "r²SCAN+U (U = 2.3 eV on Co) fit to collinear orders' energies, with a classical Monte Carlo", "program": "The DFT code and UppASD 6.0.2", "known_error": "On oxides and fluorides with a U it was mostly too low, and came within a quarter of the measured ordering temperature for 7 of 9 in our first test but only 1 of 11 in a second, where it gave 0.1 to 2 times the measured one, and it was far too high for a ferromagnetic iodide."}, "notes": ["The couplings are from the energies of collinear orders, with the relaxed crystal held. 12 runs were made, in cells of up to 24 atoms. The k-meshes have 30 to 75 points.", "The magnons are from linear spin-wave theory without anisotropy.", "The Curie–Weiss temperature is much rougher than an ordering temperature, and can have the wrong sign where couplings compete.", "A coupling's neighbours are the number of such pairs that an atom of its first site has, on average.", "With the same couplings, quantum spins S would have mean-field and Curie–Weiss temperatures (S + 1)/S times as large as these classical ones.", "With a U the couplings and magnons may still be too strong. Classical spins order too low, which can hide that in the temperature.", "The remaining notes are on the crystal's structure and ground state.", "In our tests on five chlorides and bromides, the gap in r²SCAN with a U was up to 1.5 eV too narrow. We have tested no fluoride, whose gap may be several eV too narrow.", "r²SCAN+U can choose the wrong magnetic order, or give one to a crystal that really has none."], "caution": "The crystal's structure or ground state is in some doubt; see the notes after the results.", "structure": {"origin_choice": 2, "cell": {"a": 5.464, "c": 11.523}, "sites": [["Sr", "4a", 0, 0.25, 0.125], ["Co", "4b", 0, 0.25, 0.625], ["F", "16f", 0.175, -0.0021, 0.2856]], "relaxed_in": "r²SCAN+U (U = 2.3 eV on Co)", "starting_structure": "a calculated one from the Alexandria database"}, "values": {"neel_temperature_K": 2.9, "mean_field_temperature_K": 4.2, "curie_weiss_temperature_K": -4.2, "model_keeps_the_order": true, "magnon_bandwidth_meV": 0.73, "fastest_magnon_speed_km_per_s": 0.32, "slowest_magnon_speed_km_per_s": 0.26, "mean_spins_with_what_they_induce_μB": {"Co": 3.0}, "chief_couplings": [{"pair": "Co–Co", "distance_Å": 3.97, "neighbours": 4, "spins": "opposed", "J_meV": -0.23}, {"pair": "Co–Co", "distance_Å": 5.46, "neighbours": 4, "spins": "parallel", "J_meV": 0.0}, {"pair": "Co–Co", "distance_Å": 6.75, "neighbours": 4, "spins": "opposed", "J_meV": -0.04}, {"pair": "Co–Co", "distance_Å": 6.94, "neighbours": 8, "spins": "parallel", "J_meV": 0.0}, {"pair": "Co–Co", "distance_Å": 7.73, "neighbours": 4, "spins": "parallel", "J_meV": 0.0}]}, "ground_state": {"method": "r²SCAN+U", "program": "dft", "energy_above_hull_meV_per_atom": 37, "magnetic_order": "antiferromagnetic"}, "notes_on_the_results": {"notes": ["They are fitted to E = −Σ J e·e over pairs of unit vectors, so a positive J favours parallel spins. There are 5 couplings, out to 7.7 Å, which take in those of longer bonds. The fit has no separate term for one bond within that reach, at 6.75 Å, so its coupling is either missing or taken in by others. The fit misses the energies by 0.00 meV per spin, where those energies span 1.1 meV per spin.", "All of one atom's couplings add up to: Co +1.07 meV. In such a sum each counts as positive where it favours this order. In the model, parallel spins lie 1.1 meV per spin above this order, with the structure held.", "In the model this order is stable against every small turn, so no spiral, canting or other order lies lower.", "The remaining notes are on the crystal's structure and ground state.", "Another structure of this formula, one built by analogy with a form of BaCoF₄, in space group Cmc2_1, lies 9 meV per atom below the crystal."]}, "run_times": {"this_property": ["r²SCAN+U single point, 4 runs (spin-polarised): from 15 s (12 atoms, 75 k-points) to 32 s (24 atoms, 36 k-points) on 4 vCPUs (AMD EPYC), summing to 84 s.", "r²SCAN+U single point, 8 runs (24 atoms, spin-polarised): from 7 s to 26 s (both of those: 30 k-points) on 16 vCPUs (AMD EPYC), summing to 1.8 min.", "UppASD, classical Heisenberg Monte Carlo temperature scan with the model's ground state and spin waves (2 spins and 24 couplings per cell, supercells of some thousands of spins): 21 s on 16 vCPUs (AMD EPYC).", "Together these used 41 vCPU-minutes."]}}